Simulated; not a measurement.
{"series": "Atoms on a site of Mo, beside C on a site of Te, in monolayer MoTe₂", "what_changes": "what is put in", "about": "These values are gathered from the members' own records, and the series may have further members that aren't given here. A pair of members is compared in the methods that have both. The methods disagree on it if two put it in opposite orders, each by more than any stated margin, and it's otherwise too close to tell if one is within that margin. Signs are counted likewise. A percentage is null where the mean size is within the margin. Agreement between methods doesn't show that they're right.", "quantities": [{"quantity": "the neutral defect's formation energy, with every element from its own phase, in eV", "methods_and_checks": ["Plane-wave DFT, of single defects or pairs in free-standing monolayers, in cells of 72 to 252 sites at Γ, with no spin–orbit coupling. Each charge's lowest shape and spin was searched for, and charged cells are corrected to a lone defect. HSE06, r²SCAN+rVV10 and rev-vdW-DF2 are relaxed on their own lattices. The screened hybrid, whose exact exchange follows the sheet's screening, is a single point on HSE06's structure. X_Y is X on a site of Y, v a vacancy, ad an adatom and i an interstitial. The levels missed their lab check, by about 15% of the gap against 12 that were measured on substrates, and ordered those no better than chance. HSE06's type of doping was right in 24 of 26 cases. No formation energy was checked against a measurement."], "members": [{"member": "V_Mo–C_Te", "note": "Its reservoir is a metal that HSE06 suits poorly.", "HSE06": 2.47, "r²SCAN+rVV10": 2.39, "rev-vdW-DF2": 2.37}, {"member": "Nb_Mo–C_Te", "HSE06": 2.01, "r²SCAN+rVV10": 1.87, "rev-vdW-DF2": 1.88}, {"member": "Re_Mo–C_Te", "note": "Its reservoir is a metal that HSE06 suits poorly.", "HSE06": 3.5, "r²SCAN+rVV10": 3.43, "rev-vdW-DF2": 3.24}], "agreement": {"margin": 0.1, "all methods": {"on_each_member's_sign": {"agree": 3, "disagree": 0}, "on_each_pair's_order": {"agree": 3, "disagree": 0}}, "r²SCAN+rVV10 against HSE06": {"on_each_member's_sign": {"agree": 3, "disagree": 0}, "on_each_pair's_order": {"agree": 3, "disagree": 0}, "mean_difference": -0.0967, "mean_absolute_difference_as_percent_of_the_mean_size": 3.6, "mean_absolute_difference_in_changes_between_members_as_percent_of_their_mean_size": 4.7}, "rev-vdW-DF2 against HSE06": {"on_each_member's_sign": {"agree": 3, "disagree": 0}, "on_each_pair's_order": {"agree": 3, "disagree": 0}, "mean_difference": -0.163, "mean_absolute_difference_as_percent_of_the_mean_size": 6.1, "mean_absolute_difference_in_changes_between_members_as_percent_of_their_mean_size": 10.7}}}, {"quantity": "the (+1/0) level, in eV above the middle of each method's own gap", "methods_and_checks": ["Plane-wave DFT, of single defects or pairs in free-standing monolayers, in cells of 72 to 252 sites at Γ, with no spin–orbit coupling. Each charge's lowest shape and spin was searched for, and charged cells are corrected to a lone defect. HSE06, r²SCAN+rVV10 and rev-vdW-DF2 are relaxed on their own lattices. The screened hybrid, whose exact exchange follows the sheet's screening, is a single point on HSE06's structure. X_Y is X on a site of Y, v a vacancy, ad an adatom and i an interstitial. The levels missed their lab check, by about 15% of the gap against 12 that were measured on substrates, and ordered those no better than chance. HSE06's type of doping was right in 24 of 26 cases. No formation energy was checked against a measurement."], "members": [{"member": "V_Mo–C_Te", "note": "HSE06's gap is 1.57 eV.", "HSE06": -0.79, "screened hybrid": -0.74, "r²SCAN+rVV10": -0.73, "rev-vdW-DF2": -0.74}, {"member": "Nb_Mo–C_Te", "note": "HSE06's gap is 1.57 eV.", "HSE06": -0.72, "screened hybrid": -0.69, "r²SCAN+rVV10": -0.68, "rev-vdW-DF2": -0.65}, {"member": "Re_Mo–C_Te", "note": "HSE06's gap is 1.57 eV.", "HSE06": -0.36, "screened hybrid": -0.34, "r²SCAN+rVV10": -0.34, "rev-vdW-DF2": -0.32}], "agreement": {"margin": 0.1, "all methods": {"on_each_member's_sign": {"agree": 3, "disagree": 0}, "on_each_pair's_order": {"agree": 2, "disagree": 0, "too_close_to_tell": 1}}, "screened hybrid against HSE06": {"on_each_member's_sign": {"agree": 3, "disagree": 0}, "on_each_pair's_order": {"agree": 2, "disagree": 0, "too_close_to_tell": 1}, "mean_difference": 0.0333, "mean_absolute_difference_as_percent_of_the_mean_size": 5.3, "mean_absolute_difference_in_changes_between_members_as_percent_of_their_mean_size": 7.0}, "r²SCAN+rVV10 against HSE06": {"on_each_member's_sign": {"agree": 3, "disagree": 0}, "on_each_pair's_order": {"agree": 2, "disagree": 0, "too_close_to_tell": 1}, "mean_difference": 0.04, "mean_absolute_difference_as_percent_of_the_mean_size": 6.4, "mean_absolute_difference_in_changes_between_members_as_percent_of_their_mean_size": 9.3}, "rev-vdW-DF2 against HSE06": {"on_each_member's_sign": {"agree": 3, "disagree": 0}, "on_each_pair's_order": {"agree": 2, "disagree": 0, "too_close_to_tell": 1}, "mean_difference": 0.0533, "mean_absolute_difference_as_percent_of_the_mean_size": 8.6, "mean_absolute_difference_in_changes_between_members_as_percent_of_their_mean_size": 7.0}}}, {"quantity": "the (0/-1) level, in eV above the middle of each method's own gap", "methods_and_checks": ["Plane-wave DFT, of single defects or pairs in free-standing monolayers, in cells of 72 to 252 sites at Γ, with no spin–orbit coupling. Each charge's lowest shape and spin was searched for, and charged cells are corrected to a lone defect. HSE06, r²SCAN+rVV10 and rev-vdW-DF2 are relaxed on their own lattices. The screened hybrid, whose exact exchange follows the sheet's screening, is a single point on HSE06's structure. X_Y is X on a site of Y, v a vacancy, ad an adatom and i an interstitial. The levels missed their lab check, by about 15% of the gap against 12 that were measured on substrates, and ordered those no better than chance. HSE06's type of doping was right in 24 of 26 cases. No formation energy was checked against a measurement."], "members": [{"member": "V_Mo–C_Te", "note": "HSE06's gap is 1.57 eV.", "HSE06": 0.01, "screened hybrid": -0.02, "r²SCAN+rVV10": -0.03, "rev-vdW-DF2": -0.09}, {"member": "Nb_Mo–C_Te", "note": "HSE06's gap is 1.57 eV.", "HSE06": -0.14, "screened hybrid": -0.11, "r²SCAN+rVV10": -0.11, "rev-vdW-DF2": -0.13}, {"member": "Re_Mo–C_Te", "note": "HSE06's gap is 1.57 eV.", "HSE06": 0.2, "screened hybrid": 0.29, "r²SCAN+rVV10": 0.28, "rev-vdW-DF2": 0.24}], "agreement": {"margin": 0.1, "all methods": {"on_each_member's_sign": {"agree": 2, "disagree": 0, "too_close_to_tell": 1}, "on_each_pair's_order": {"agree": 2, "disagree": 0, "too_close_to_tell": 1}}, "screened hybrid against HSE06": {"on_each_member's_sign": {"agree": 2, "disagree": 0, "too_close_to_tell": 1}, "on_each_pair's_order": {"agree": 2, "disagree": 0, "too_close_to_tell": 1}, "mean_difference": 0.03, "mean_absolute_difference_as_percent_of_the_mean_size": 42.9, "mean_absolute_difference_in_changes_between_members_as_percent_of_their_mean_size": 35.3}, "r²SCAN+rVV10 against HSE06": {"on_each_member's_sign": {"agree": 2, "disagree": 0, "too_close_to_tell": 1}, "on_each_pair's_order": {"agree": 2, "disagree": 0, "too_close_to_tell": 1}, "mean_difference": 0.0233, "mean_absolute_difference_as_percent_of_the_mean_size": 42.9, "mean_absolute_difference_in_changes_between_members_as_percent_of_their_mean_size": 35.3}, "rev-vdW-DF2 against HSE06": {"on_each_member's_sign": {"agree": 2, "disagree": 0, "too_close_to_tell": 1}, "on_each_pair's_order": {"agree": 2, "disagree": 0, "too_close_to_tell": 1}, "mean_difference": -0.0167, "mean_absolute_difference_as_percent_of_the_mean_size": 42.9, "mean_absolute_difference_in_changes_between_members_as_percent_of_their_mean_size": 41.2}}}]}